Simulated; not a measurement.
{"material": "amorphous As₂₂Se₄₉S₂₉", "nominal_atomic_percent": {"As": 22.0, "S": 29.0, "Se": 49.0}, "how_its_cells_were_made": "A learned potential (a NEP) cooled 6 melts of about 100 atoms (starting temperature 1200 K) at 0.7 K/ps, under 0.3 GPa, and another, PET-MAD, annealed them. VASP, in r²SCAN+rVV10 without spin, then relaxed each glass's atoms and volume at 0 K. The melts were cooled under a load, which was chosen to bring six trial glasses near their measured densities. So fast a quench leaves more disorder than a real glass has, and the composition may really crystallise or unmix.", "cell": "Number 1 of 6. One cell's values scatter about the glass's.", "atoms_in_the_cell": {"As": 22, "S": 29, "Se": 49}, "structure": {"method": "A learned potential's quench, last relaxed in r²SCAN+rVV10 by our DFT code.", "cubic_cell_side_angstrom": 14.163, "positions_angstrom": {"As": [[6.04, 13.59, 12.99], [0.03, 13.22, 12.93], [10.17, 9.52, 10.55], [3.4, 3.48, 2.69], [13.64, 12.14, 8.56], [11.99, 2.79, 3.41], [14.16, 3.86, 0.91], [6.54, 10.03, 1.69], [11.81, 8.85, 14.14], [6.02, 5.71, 2.9], [10.74, 1.16, 11.76], [0.96, 5.46, 6.28], [4.53, 11.56, 7.66], [4.27, 2.48, 11.78], [0.95, 12.62, 3.68], [2.34, 6.15, 9.69], [4.65, 5.17, 13.99], [2.78, 12.59, 0.91], [13.44, 8.17, 5.88], [8.33, 7.16, 5.04], [13.82, 9.56, 2.62], [10.76, 5.43, 0.43]], "S": [[4.68, 9.95, 0.44], [7.98, 0.66, 12.78], [8.18, 12.7, 3.15], [4.44, 0.86, 4.8], [10.76, 5.5, 10.85], [10.79, 13.2, 12.58], [5.5, 13.76, 10.74], [8.63, 8.11, 9.64], [6.24, 4.64, 6.58], [11.87, 10.78, 8.0], [10.0, 7.5, 14.0], [6.47, 12.31, 2.06], [10.2, 11.31, 9.07], [8.88, 10.4, 12.25], [0.66, 3.96, 2.98], [6.38, 6.34, 0.7], [9.28, 4.26, 13.27], [6.84, 12.53, 9.78], [9.4, 0.93, 9.91], [3.54, 9.58, 7.15], [5.36, 9.15, 3.44], [12.94, 7.72, 1.61], [9.64, 8.56, 6.4], [9.16, 4.5, 9.81], [5.92, 10.75, 9.32], [0.44, 10.64, 10.04], [7.93, 3.46, 0.44], [14.14, 6.37, 12.9], [2.48, 3.63, 12.57]], "Se": [[9.89, 12.03, 1.93], [3.51, 7.02, 12.92], [12.81, 5.89, 5.58], [4.92, 7.88, 7.41], [10.16, 7.41, 8.18], [1.58, 0.18, 2.14], [13.58, 1.33, 4.63], [1.32, 2.15, 13.78], [6.09, 11.89, 5.83], [4.58, 1.14, 13.79], [12.23, 13.63, 5.16], [10.01, 1.41, 3.53], [10.87, 0.12, 6.91], [10.07, 2.75, 8.86], [12.3, 2.28, 1.08], [7.27, 8.87, 12.4], [2.9, 4.2, 8.4], [3.07, 2.55, 4.93], [1.0, 11.31, 13.94], [8.4, 4.96, 5.96], [2.38, 11.6, 10.47], [10.32, 6.72, 3.78], [0.77, 11.23, 6.74], [5.33, 10.17, 12.45], [13.2, 8.22, 12.2], [2.81, 11.25, 2.9], [9.75, 1.99, 5.76], [13.48, 3.35, 11.33], [8.46, 1.29, 0.67], [0.72, 3.58, 7.77], [5.72, 4.38, 11.97], [1.04, 8.44, 4.25], [6.46, 1.22, 7.8], [5.92, 3.34, 2.78], [6.69, 9.75, 5.11], [10.17, 9.82, 2.73], [9.42, 4.98, 2.42], [12.46, 12.07, 11.65], [4.48, 7.24, 9.63], [1.88, 13.1, 5.87], [1.68, 13.72, 11.17], [6.28, 3.63, 8.47], [6.5, 1.42, 5.52], [0.79, 7.22, 7.97], [1.6, 6.98, 0.12], [12.6, 4.93, 9.82], [12.86, 1.21, 10.62], [3.6, 5.86, 3.12], [11.99, 10.05, 4.25]]}}, "density": {"method": "The volume that VASP's r²SCAN+rVV10 gave after the learned potential's quench.", "known_error": "It was about 4% under the measured density in 32 chalcogenide glasses and films.", "g_per_cm3": 3.77}, "thermal_conductivity": {"method": "Calculated by the harmonic theory of Allen and Feldman, in r²SCAN+rVV10 without spin, by our plane-wave PAW DFT code. That relaxed the cell's atoms again at its volume, to 0.003 eV/Å, and found its force constants by perturbation theory, at 300 eV and Γ. They were interpolated to 4×4×4 wavevectors, with the long-ranged forces of the Born charges. A mode's diffusivity sums its couplings to the others by the heat flux, and we gave that sum's delta function a Gaussian's standard deviation of 0.44 meV, which is four spacings of the lower half of the modes. The modes have Bose–Einstein statistics, and the structure is frozen at every temperature. Anharmonicity, the long free paths of sound waves, any electrons' heat and a film's interfaces are left out.", "known_error": "It usually reads low, and it failed its check on changes. For about 35 chalcogenide glasses and films at room temperature, it gave a median of about 0.75 of the measured value, and 0.6 to 1.15 for eight in ten. Most bulk selenides read about 0.7, as did Ge₂Sb₂Te₅, the best-measured film, while one laboratory's films and two Te-rich glasses mostly read high. It followed the changes among bulk Ge–Ga–Se glasses, but among like tellurides it did worse than assuming none. Other temperatures are unchecked, and many such glasses soften or crystallise below 600 K.", "at_300_k_w_per_m_k": 0.136, "along_x_y_and_z_at_300_k_w_per_m_k": [0.141, 0.114, 0.154], "by_temperature_w_per_m_k": {"100 K": 0.125, "150 K": 0.131, "200 K": 0.134, "250 K": 0.135, "300 K": 0.136, "400 K": 0.137, "500 K": 0.137, "600 K": 0.138}}, "dielectric_response": {"method": "Perturbation theory in r²SCAN+rVV10 by our DFT code, on one shifted k-point, with the ions' part from the harmonic modes at Γ. One soft mode can dominate that part in a cell.", "known_error": "These weren't checked against measurements, and defect levels in a quenched cell's gap can inflate them. In 99 chalcogenide cells the electronic constant was a median 6% above that of a method in VASP, and the static one 9%.", "electronic_dielectric_constant": 7.37, "static_dielectric_constant": 11.9, "mean_born_charges_e": {"As": 1.85, "S": -0.77, "Se": -0.37}}, "run_times": ["r²SCAN+rVV10 relaxation, perturbation theory with a field and Allen–Feldman sums in our DFT code (100 atoms): 803 s on 16 vCPUs (AMD EPYC)."]}